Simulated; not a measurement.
{"formula": "Na3SbO3", "space_group": "I-43m", "property": "point defect", "of": {"defect": "Cl on O's site"}, "method": {"name": "r²SCAN supercell at one k-point, searched from several starting structures in PBEsol, corrected for its size, and set against HSE06's band edges", "program": "VASP 6.6.1, with our DFT code for the band edges and the permittivity, and pydefect 0.10.1 for the correction"}, "notes": ["Charges from +1 to −1 were calculated, in a supercell of 56 atoms whose images lie 9.5 Å apart. There, at one mean-value k-point, away from Γ, VASP relaxed eleven defect structures with PBEsol, and then, with r²SCAN, the best at each charge that the defect held. A relaxation stops, often at its first step in the second functional, once it is predicted to gain under 4 meV more in the first or 8 meV in the second, and that gain is counted. One that runs out of steps may have up to 50 meV left. The size correction (after Kumagai and Oba) uses a static permittivity of 6.5.", "The remaining notes are on the crystal's structure and ground state.", "The gap in r²SCAN is typically 20 to 30% too narrow, by our tests."], "caution": "Some of these results are doubtful; see the notes after them.", "structure": {"cell": {"a": 9.465}, "sites": [["Na", "24g", 0.1216, 0.1216, 0.3972], ["Sb", "8c", 0.3547, 0.3547, 0.3547], ["O", "24g", 0.1304, 0.1304, 0.6486]], "relaxed_in": "r²SCAN", "starting_structure": "a calculated one from the Materials Project"}, "values": {"host_band_gap_eV": 4.08, "stable_charges": [1, 0, -1], "transition_levels": [{"charges": "+1/0", "above_valence_band_eV": 1.88, "below_conduction_band_eV": 2.21}, {"charges": "0/-1", "above_valence_band_eV": 2.94, "below_conduction_band_eV": 1.15}], "formation_energy_with_fermi_level_at_valence_band_top_eV": {"+1": 0.28, "0": 2.16, "-1": 5.1}, "formation_energy_with_fermi_level_in_mid_gap_eV": 2.16, "growth_for_these_energies": {"favours_the_defect": "most", "chemical_potentials_from_elements_at_0_K_eV": {"Cl": -3.28, "O": -3.06}, "in_equilibrium_with": ["elemental Sb", "solid NaCl from the Materials Project"]}, "unpaired_electrons": {"+1": 0, "0": 1, "-1": 0}, "capture_of_a_carrier": {"charge_before": 1, "captures": "electron", "zero_phonon_line_eV": 2.21, "relaxation_energy_eV": 0.81, "mean_phonon_energy_meV": 42, "huang_rhys_factor": 19.6, "classical_barrier_to_nonradiative_capture_eV": 0.6, "emission_peak_if_radiative_eV": 1.39, "emission_width_at_300_K_eV": 0.53}}, "ground_state": {"method": "r²SCAN", "program": "our DFT code", "energy_above_hull_meV_per_atom": 0, "magnetic_order": "none"}, "notes_on_the_results": {"notes": ["Aligned by the mean electrostatic potential, HSE06's valence-band top lies 0.44 eV below r²SCAN's, and its conduction-band bottom 0.24 eV above r²SCAN's, whose gap is 3.40 eV with the supercell's settings. These values leave out spin–orbit coupling, which narrows the ground state's gap by 0.05 eV. Unless it is said below, a deep level stays put while those edges move, so its depth changes by that edge's shift.", "At a charge of +1, it has 5 Na at 2.57 to 2.61 Å and 1 Sb at 2.58 Å, where O had 1 Sb at 1.96 Å and 5 Na at 2.38 to 2.43 Å. At a charge of 0, with one unpaired electron and 49% of the atoms' spin on one Sb, it has 5 Na at 2.54 Å and 1 Sb at 2.99 Å, where O had 1 Sb at 1.96 Å and 5 Na at 2.38 to 2.43 Å, and lies 0.3 Å off the site, and one Sb atom has moved 0.7 Å away from the defect's site. At a charge of −1, it has 5 Na at 2.52 Å, where O had 1 Sb at 1.96 Å and 5 Na at 2.38 to 2.43 Å (of which 1 Sb is now 3.27 Å away), and lies 0.4 Å off the site, and one Sb atom has moved 0.9 Å away from the defect's site.", "At a charge of +1 the defect can capture an electron from the conduction-band bottom, which frees 2.21 eV. The atoms then move, by 3.5 amu^½ Å in mass-weighted distance, and give 0.81 eV to phonons, so the emission peaks at 1.39 eV. Of that relaxation, 0.27 eV is the correction for the cell's size, mostly for the ions' polarisation beyond it. The motion and its forces are only those within the cell. By the forces that set off that motion, the phonons' mean energy is 42 meV, and so the Huang–Rhys factor is 20. That makes the band 0.43 eV wide at half its height in the cold, and 0.53 eV at 300 K. The two states' parabolas cross 0.60 eV up, which is the classical barrier to capture without light. Any error in HSE06's gap passes into these energies. Stiff modes rule the phonons' mean energy, so the Huang–Rhys factor is a lower bound. The electron is taken from its band's edge, though by this method it first traps itself in this crystal, by perhaps 0.51 eV, which would lower the zero-phonon line by as much. In our tests in GaN, this method's emission peaks were 0.15 to 0.9 eV too low.", "Cl₂ and O₂ are taken as no richer than at 1000 K and 1 bar, and all else is at 0 K. The supercell's shape and volume were held, and the strain around this Cl reaches its images, so the formation energies may be too high or too low.", "Only the nearest neighbours are listed, so longer bonds may be left out. HSE06 often makes so wide a gap too narrow, by a few tenths of an eV or, in the widest, by over 2 eV, so levels may lie further from one edge or both than is given, and one just inside the true gap may be missed. The edges' error also passes into the formation energies of charged states, and of those with a shallow or localised carrier."], "on_the_method": {"known_error": "Twenty donors' levels were 0.15 eV from measured ones on average, but the seven deeper than 0.1 eV were 0.4 off and the worst 1.4; formation energies were 0.5 eV off for Schottky and Frenkel pairs, nearly all in halides, and a like calculation of neutral oxygen vacancies was 0.8 eV off."}}, "run_times": {"this_property": ["Our DFT code, HSE06 single point with band energies (28 atoms, 3×3×3 k-mesh, bands at 2 k-points): 69 s on 16 vCPUs (AMD EPYC).", "Our DFT code, r²SCAN single point with band energies (28 atoms, 4×4×4 k-mesh, bands at 4 k-points): 17 s on 4 vCPUs (AMD EPYC).", "Our DFT code, r²SCAN DFPT Γ-point phonons, permittivity and Born charges with their ground state (28 atoms, 3×3×3 k-mesh, further k-points of its own for the field's response): 50 s on 16 vCPUs (AMD EPYC).", "pydefect, finite-size charge corrections, 11 runs: 2 to 3 s each on 4 vCPUs (AMD EPYC), summing to 24 s.", "Its runs, timed or not, include those on the perfect crystal, and any on an element, but not those behind its hull of competing phases."]}}